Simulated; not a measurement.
{"formula": "SrMnIrGe2", "space_group": "I-4m2", "property": "Bader charges", "method": {"name": "r²SCAN, with Bader's analysis of the density", "program": "our DFT code", "known_error": "In our tests on over 100 crystals, our DFT code's and VASP's mean charges of an element differed by 0.01 e in the median, and by about 0.3 e at most, in perchlorates, where our DFT code's match a calculation with all the electrons."}, "notes": ["A Bader charge is not an oxidation state: in a salt it's usually smaller, and in an alloy it also counts how the atoms share the space.", "Our own script averages the atoms' charges, and gives any maximum of the density on a bond between two like atoms of a non-metal or metalloid to those atoms.", "Electrons between the atoms, as in an electride, count as an atom's unless the density has a maximum there.", "The values leave out spin–orbit coupling.", "The remaining notes are on the crystal's structure and ground state.", "r²SCAN can give a metal moments that are too large, or that the real one lacks, and can choose the wrong order."], "caution": "The crystal's structure or ground state is in some doubt; see the notes after the results.", "structure": {"cell": {"a": 4.138, "c": 11.2}, "sites": [["Sr", "2a", 0, 0, 0], ["Mn", "2c", 0, 0.5, 0.25], ["Ir", "2d", 0, 0.5, 0.75], ["Ge", "4e", 0, 0, 0.3742]], "relaxed_in": "r²SCAN", "starting_structure": "a calculated one from the Alexandria database"}, "values": {"mean_charges_e": {"Sr": 1.38, "Mn": 0.63, "Ir": -1.11, "Ge": -0.45}, "mean_basin_volumes_Å3": {"Sr": 17.7, "Mn": 13.1, "Ir": 23.9, "Ge": 20.6}}, "ground_state": {"method": "r²SCAN", "program": "our DFT code", "energy_above_hull_meV_per_atom": 26, "magnetic_order": "antiferromagnetic"}, "notes_on_the_results": {"notes": ["The remaining notes are on the crystal's structure and ground state.", "In its magnetic order, a distortion shifts atoms by up to 0.03 Å, which is averaged out in the structure that is given."]}, "run_times": {"this_property": ["Our DFT code, r²SCAN single point with Bader charges (20 atoms, 432 k-points, spin-polarised): 2.8 min on 16 vCPUs (Intel Xeon)."]}}